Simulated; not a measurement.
{"material": "amorphous Si₉₄Al₆ oxynitride with 63% N", "family": "silicate glasses and oxynitrides", "design": {"base": "Si", "second": "Al", "second_percent": 6, "third": null, "third_percent": 0, "fourth": null, "fourth_percent": 0, "nitrogen": 63}, "nominal_atomic_percent": {"Al": 2.4, "N": 37.78, "O": 22.19, "Si": 37.63}, "method": "One cell of this glass, which learned potentials quenched from the melt and DFT then relaxed. One cell's values scatter about the glass's. Springs kept the hot anions from pairing. So fast a quench leaves more disorder than a real glass has, and the composition may really crystallise or unmix. VASP then calculated the cells in r²SCAN+rVV10 at one k-point, without spin. A cell counts as relaxed if no force is over 0.15 eV/Å. A learned potential proposes how the ions follow a strain or a field, and directions in which it slides are pinned. That can leave one cell's modulus a fifth too high. The moduli are Voigt's averages, an upper bound. Neighbours are counted within 1.32 times the cation's usual distance to its three nearest anions, and their means are over the cations. The mean bond length averages each kind of bond's median. The formation energy is from the elements' crystals and molecules, whose runs had their own cutoff and k-meshes, with no correction. The electrons' responses are plain r²SCAN's. The spectrum is of independent electrons on a finer mesh, with the empty bands raised by HSE06's shift. Tauc's line is fitted where α is 30,000 to 200,000 per cm, and no gap is given where it ends well below the cells' lowest transitions. The index is at 633 nm, from ε∞ in a finite field, with that spectrum's dispersion.", "check_against_measurements": {"summary": "Against measurements on dense films and bulk glasses of oxides and oxynitrides, this method's mean error, and its root-mean-square error in a change, were: density 1% low and 5% (45 cases); Young's modulus 18% low and 21% (29 cases); index 1% high and 3% (34 cases); dielectric constant κ 3% low and 37% (76 cases); Tauc gap 13% low and 23% (31 cases, and 1 with no value). Over amorphous materials of all sorts, they were 1% high and 2% for 50 bond lengths, and 1% high and 13% for 53 coordination numbers. No formation energy or thermal conductivity was compared.", "properties": {"density": {"bar": "met", "least_change_taken_as_resolved": "12%"}, "Young's modulus": {"bar": "missed, with an error in a change of 21% (23% among films), against a bar of 11% and 64% for predicting no change", "least_change_taken_as_resolved": "26%"}, "refractive index": {"bar": "missed, with an error in a change of 4.1% among films, against a bar of 3.5% and 19% for predicting no change", "least_change_taken_as_resolved": "7%"}, "dielectric constant κ": {"bar": "missed, with an error in a change of 37% (45% among films), against a bar of 15% and 90% for predicting no change", "least_change_taken_as_resolved": "45%"}, "Tauc gap": {"bar": "missed, with an error in a change of 23%, against a bar of 9% and 39% for predicting no change", "least_change_taken_as_resolved": "26%"}, "mean bond length": {"bar": "missed, with an error in a change of 2.7% among films, against a bar of 2% and 22% for predicting no change", "least_change_taken_as_resolved": "4%"}, "mean coordination number": {"bar": "missed, with an error in a change of 13% (15% among films), against a bar of 10% and 69% for predicting no change", "least_change_taken_as_resolved": "17%"}}}, "atoms_in_the_cell": {"Al": 2, "N": 38, "O": 22, "Si": 38}, "density_g_per_cm3": 2.951, "youngs_modulus_gpa": 190.733, "mean_coordination": 4.0, "mean_bond_length_angstrom": 1.722, "formation_energy_ev_per_atom": -1.638, "static_dielectric_constant": 7.618, "refractive_index": 1.884, "tauc_gap_ev": 4.99, "bulk_modulus_gpa": 114.811, "shear_modulus_gpa": 77.97, "electronic_dielectric_constant": 3.467, "hse06_gap_between_levels_at_gamma_ev": 4.098, "failures": [], "structure_from_the_learned_potential": {"cubic_cell_side_angstrom": 10.417, "positions_angstrom": {"Al": [[1.487, 6.974, 8.461], [2.162, 2.367, 1.945]], "N": [[9.039, 1.639, 1.124], [1.97, 5.518, 7.441], [5.253, 2.264, 4.441], [6.351, 1.607, 1.536], [8.207, 3.191, 9.921], [1.614, 6.379, 10.279], [5.839, 8.148, 6.367], [1.739, 8.838, 9.456], [9.723, 10.332, 3.171], [8.846, 2.651, 3.813], [3.957, 2.872, 1.653], [4.145, 4.084, 6.332], [3.918, 0.553, 2.901], [6.413, 7.452, 9.327], [2.822, 8.081, 6.082], [4.546, 6.299, 8.262], [1.789, 0.271, 1.343], [0.539, 4.312, 5.166], [8.74, 8.828, 5.472], [5.675, 4.939, 0.165], [0.382, 8.17, 1.652], [0.371, 2.716, 9.47], [1.919, 9.413, 3.837], [1.79, 2.82, 7.285], [5.929, 0.905, 9.156], [2.776, 1.146, 9.296], [0.042, 7.893, 7.619], [6.797, 0.424, 6.423], [4.44, 1.547, 7.077], [6.995, 5.017, 8.018], [10.376, 0.121, 9.581], [2.439, 1.488, 5.309], [3.382, 3.933, 9.263], [0.513, 7.108, 4.799], [4.355, 9.323, 8.026], [7.211, 4.037, 2.173], [9.797, 4.556, 7.84], [0.796, 2.194, 3.141]], "O": [[8.975, 5.367, 3.755], [10.213, 1.791, 5.797], [3.47, 5.449, 1.468], [4.409, 10.153, 5.231], [7.119, 9.614, 0.469], [1.728, 3.684, 0.878], [9.981, 5.022, 0.307], [8.742, 6.343, 6.192], [6.836, 4.375, 4.915], [7.749, 9.411, 8.317], [6.945, 9.706, 4.14], [1.029, 10.33, 7.177], [4.551, 10.185, 0.524], [4.399, 4.729, 3.831], [9.019, 8.094, 10.232], [3.044, 8.383, 1.378], [5.665, 6.436, 2.458], [8.432, 8.112, 2.733], [3.099, 6.953, 3.616], [0.861, 5.478, 2.564], [7.978, 6.373, 1.143], [8.595, 1.344, 8.333]], "Si": [[4.133, 5.983, 2.85], [3.571, 5.011, 7.783], [7.069, 9.227, 5.767], [4.206, 8.868, 6.338], [3.315, 2.586, 6.38], [7.242, 0.557, 8.072], [7.666, 2.746, 1.049], [5.425, 1.104, 5.733], [9.095, 7.588, 1.367], [6.647, 5.52, 1.494], [5.329, 7.859, 8.075], [7.95, 4.091, 3.698], [7.579, 8.586, 9.704], [0.0, 2.809, 4.526], [1.603, 0.092, 10.035], [6.009, 5.75, 9.107], [2.119, 7.811, 4.625], [0.742, 9.62, 2.55], [3.405, 9.954, 1.624], [0.146, 5.608, 4.029], [9.616, 4.002, 9.517], [9.643, 1.565, 2.663], [0.375, 9.37, 8.368], [9.455, 1.623, 9.774], [1.155, 1.316, 6.464], [1.063, 5.158, 0.949], [9.786, 7.614, 6.063], [1.7, 7.887, 0.534], [5.238, 3.973, 4.961], [2.068, 2.754, 9.095], [8.512, 9.3, 3.808], [5.003, 1.93, 2.611], [4.324, 0.574, 8.509], [4.083, 4.22, 0.495], [0.849, 4.403, 6.884], [3.022, 0.226, 4.314], [8.376, 5.29, 7.319], [6.045, 0.405, 0.373]]}}, "structure_relaxed_by_dft": {"cubic_cell_side_angstrom": 10.411, "positions_angstrom": {"Al": [[1.464, 6.964, 8.471], [2.149, 2.357, 1.934]], "N": [[9.017, 1.634, 1.127], [1.967, 5.526, 7.438], [5.242, 2.266, 4.443], [6.346, 1.604, 1.538], [8.202, 3.202, 9.923], [1.636, 6.37, 10.273], [5.829, 8.14, 6.357], [1.736, 8.831, 9.446], [9.713, 10.315, 3.162], [8.835, 2.656, 3.81], [3.946, 2.861, 1.654], [4.141, 4.084, 6.334], [3.937, 0.535, 2.909], [6.427, 7.436, 9.312], [2.811, 8.103, 6.078], [4.555, 6.29, 8.26], [1.791, 0.27, 1.347], [0.551, 4.315, 5.155], [8.73, 8.824, 5.467], [5.663, 4.936, 0.172], [0.388, 8.165, 1.639], [0.374, 2.713, 9.464], [1.926, 9.406, 3.819], [1.785, 2.824, 7.281], [5.932, 0.895, 9.154], [2.779, 1.143, 9.282], [0.029, 7.886, 7.622], [6.794, 0.418, 6.419], [4.44, 1.553, 7.081], [6.989, 5.0, 8.006], [10.37, 0.117, 9.583], [2.434, 1.477, 5.316], [3.373, 3.939, 9.26], [0.509, 7.113, 4.794], [4.367, 9.318, 8.019], [7.195, 4.04, 2.181], [9.791, 4.542, 7.826], [0.789, 2.187, 3.13]], "O": [[8.966, 5.367, 3.755], [10.194, 1.812, 5.798], [3.46, 5.449, 1.478], [4.413, 10.157, 5.235], [7.126, 9.602, 0.463], [1.733, 3.686, 0.875], [9.983, 5.033, 0.289], [8.739, 6.34, 6.192], [6.827, 4.38, 4.921], [7.754, 9.403, 8.303], [6.933, 9.692, 4.123], [0.996, 10.328, 7.158], [4.55, 10.177, 0.526], [4.396, 4.721, 3.825], [9.028, 8.075, 10.213], [3.051, 8.377, 1.378], [5.661, 6.443, 2.465], [8.448, 8.074, 2.744], [3.098, 6.948, 3.624], [0.855, 5.484, 2.559], [7.963, 6.374, 1.128], [8.589, 1.352, 8.342]], "Si": [[4.13, 5.983, 2.855], [3.568, 5.016, 7.782], [7.058, 9.214, 5.757], [4.207, 8.866, 6.33], [3.31, 2.584, 6.378], [7.242, 0.56, 8.066], [7.647, 2.752, 1.05], [5.427, 1.115, 5.741], [9.102, 7.574, 1.36], [6.638, 5.52, 1.496], [5.333, 7.846, 8.072], [7.937, 4.093, 3.702], [7.587, 8.572, 9.691], [0.0, 2.815, 4.513], [1.606, 0.095, 10.028], [6.012, 5.736, 9.104], [2.113, 7.815, 4.622], [0.742, 9.608, 2.542], [3.409, 9.949, 1.63], [0.146, 5.613, 4.027], [9.607, 3.995, 9.507], [9.622, 1.559, 2.667], [0.369, 9.366, 8.36], [9.451, 1.614, 9.779], [1.143, 1.327, 6.458], [1.068, 5.16, 0.948], [9.78, 7.617, 6.06], [1.712, 7.879, 0.529], [5.23, 3.975, 4.965], [2.069, 2.753, 9.095], [8.503, 9.281, 3.798], [4.998, 1.927, 2.611], [4.326, 0.573, 8.507], [4.068, 4.215, 0.502], [0.853, 4.406, 6.876], [3.021, 0.225, 4.311], [8.37, 5.282, 7.312], [6.048, 0.399, 0.376]]}}, "run_times": ["melt and quench on the learned potential PET-MAD-S 1.6 (with VASP's single points, to correct its pressure), 6 runs (100 to 102 atoms): 5,950 to 8,630 s each on 4 vCPUs (AMD EPYC).", "r²SCAN+rVV10 relaxation in VASP, 6 runs (100 to 102 atoms): 235 to 438 s each on 16 vCPUs (AMD EPYC, Intel Xeon).", "r²SCAN response to a field in VASP, 4 runs (100 atoms): 454 to 1,064 s each on 16 vCPUs (AMD EPYC, Intel Xeon).", "r²SCAN+rVV10 force constants in VASP, 4 runs (100 atoms): 314 to 629 s each on 16 vCPUs (AMD EPYC, Intel Xeon).", "r²SCAN+rVV10 elastic constants in VASP, 6 runs (100 to 102 atoms): 580 to 831 s each on 16 vCPUs (AMD EPYC, Intel Xeon).", "HSE06 levels in VASP, 4 runs (100 atoms): 83 to 134 s each on 16 vCPUs (AMD EPYC, Intel Xeon).", "r²SCAN optical spectrum in VASP, 4 runs (100 atoms): 306 to 553 s each on 16 vCPUs (AMD EPYC, Intel Xeon)."]}